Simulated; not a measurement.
{"formula": "La2ZnFeO6", "space_group": "R-3", "property": "band gap", "method": {"name": "HSE06, without phonons or spin–orbit coupling", "program": "dft", "known_error": "In our tests HSE06 and r²SCAN disagreed on which magnets are half-metals, as on Co₂MnSi and Co₂FeSi, and we have no test of one spin's gap against measurement."}, "notes": ["HSE06 exaggerates a metal's splitting of the spins, and can make a half-metal of one that really has no such gap, or no moments.", "The calculation keeps the crystal's symmetry, so it could miss a gap that needs orbitals or charges to order, or atoms to pair.", "The remaining notes are on the crystal's structure and ground state.", "r²SCAN+U can choose the wrong magnetic order, or give one to a crystal that really has none."], "caution": "The crystal's structure or ground state is in some doubt; see the notes after the results.", "values": {"band_gap_eV": 0.0, "gap_of_one_spin_eV": 3.78, "sizes_of_the_largest_moments_within_atomic_spheres_μB": {"Fe": 3.62}}, "structure": {"cell": {"a": 5.579, "c": 13.341}, "sites": [["La", "6c", 0, 0, 0.2502], ["Zn", "3a", 0, 0, 0], ["Fe", "3b", 0, 0, 0.5], ["O", "18f", 0.0097, 0.4394, 0.2489]], "relaxed_in": "r²SCAN+U (U = 2.5 eV on Fe)", "starting_structure": "a calculated one from the Materials Project"}, "ground_state": {"method": "r²SCAN+U", "program": "dft", "energy_above_hull_meV_per_atom": 24, "band_gap_eV": 0.0, "magnetic_order": "ferromagnetic"}, "notes_on_the_results": {"notes": ["It is a half-metal in HSE06: the minority spin has a gap of 3.78 eV, with the Fermi level about 1.4 eV above the gap's lower edge.", "HSE06's result is from a start with the d or f orbitals filled another way.", "From the usual start a spin shrank or turned over, and the run ended 19 meV per atom higher, with no atom moved.", "In r²SCAN+U it is a half-metal too.", "The remaining notes are on the crystal's structure and ground state.", "The Fe ions lie on a symmetry axis and, by a rough count from the net moment, may have their d level partly filled, and no run started from a Jahn–Teller distortion that alternates from ion to ion. So r²SCAN+U could have missed a gap that needs such a distortion, or an order of the orbitals or charges.", "The crystal comes out as a metal with its U, which suits insulators: a U favours moments, and an order of charges or orbitals that would open a gap can be missed."]}, "run_times": {"this_property": ["HSE06 single point with band energies, 2 runs (10 atoms, 5×5×5 k-mesh, bands at 8 k-points, spin-polarised): 3.8 to 4.2 min each on 16 vCPUs (AMD EPYC).", "PBEsol+U single point, 6 runs (10 atoms, 3×3×3 k-mesh, spin-polarised): 8 to 13 s each on 4 vCPUs (AMD EPYC), summing to 63 s.", "PBEsol+U search for the lowest filling of the orbitals (10 atoms, 3×3×3 k-mesh, spin-polarised, light settings): 53 s on 4 vCPUs (AMD EPYC).", "Together these used 2.2 vCPU-hours."]}}